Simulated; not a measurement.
{"formula": "Al2TiCl8", "space_group": "C2/c", "property": "magnetocrystalline anisotropy and orbital moments", "method": {"name": "r²SCAN with spin–orbit coupling, in the projected form, by second variation", "program": "dft", "known_error": "Our tests hardly cover such a crystal, and so don't give its error. r²SCAN has no unique form for spins that can tilt. On 60 random magnets with small cells, in the DFT code but with older PAW data and coarser k-meshes, the spin–orbit part in its multicollinear form, which we trust less, differed from the projected form's by a median of 21%, and had the other sign for 6. In the projected form, second variation came within 10% of self-consistent runs for 56 of the 58 of those that had both."}, "notes": ["These values belong to the calculated collinear order, which may well not be the real one, and another order would have others.", "Spin–orbit coupling is added to the collinear state by second variation. In r²SCAN the spin moments within atomic spheres are Ti ±1.56 μB. This calculation leaves out the U, so its moments and gap differ from the ground state's. Without spin–orbit coupling, and on a rough k-mesh, the gap is about 1.2 eV.", "The anisotropy is for 0 K, and includes the dipolar energy. We haven't tested the orbital moments against measurements.", "The remaining notes are on the crystal's structure and ground state.", "In our tests on five chlorides and bromides, the gap in r²SCAN with a U was up to 1.5 eV too narrow.", "r²SCAN+U+rVV10 can choose the wrong magnetic order, or give one to a crystal that really has none."], "caution": "Some of these results are doubtful; see the notes after them.", "values": {"anisotropy_constant_MJ_per_m3": 0.0009, "anisotropy_energy_meV_per_magnetic_atom": 0.0016, "easy_axis": "[0.20 0 1]", "hard_axis": "[302]", "direction_is_clear_of_the_known_error": false, "orbital_moments_μB": {"spins along [0.20 0 1]": {"Ti": -0.029}, "spins along b": {"Ti": -0.028}}}, "structure": {"cell": {"a": 17.004, "b": 7.495, "c": 11.8, "beta": 131.48}, "sites": [["Al", "8f", 0.0924, 0.2427, 0.0364], ["Ti", "4e", 0, 0.4875, 0.25], ["Cl", "8f", 0.0663, 0.2611, 0.6825], ["Cl", "8f", 0.0893, 0.2418, 0.2176], ["Cl", "8f", 0.1592, 0.4891, 0.0347], ["Cl", "8f", 0.1697, 0.0133, 0.0525]], "relaxed_in": "r²SCAN+U+rVV10 (U = 1.4 eV on Ti)", "starting_structure": "a measured one from the Crystallography Open Database"}, "ground_state": {"method": "r²SCAN+U+rVV10", "program": "dft", "energy_above_hull_meV_per_atom": 21, "magnetic_order": "antiferromagnetic"}, "notes_on_the_results": {"notes": ["In the calculated order, spins are opposed in all of the Ti–Ti pairs at 5.90 Å and in all at 7.30 Å. The real crystal's pattern can be another.", "These values may be far off, even in sign, since it is an insulator whose Ti has 2 of one spin's d orbitals, and none of the other's, over 80% full.", "The easiest direction comes out as [0.20 0 1]. Spins along b cost 0.0016 meV per magnetic atom more, and along [302], the hardest, 0.0467. The barrier between the first two is K = 0.0009 MJ/m³. K is less than semilocal functionals usually miss by in an insulator, so which direction is easier isn't settled.", "In meV per magnetic atom, the energy along b less that along [0.20 0 1] is made of +0.0043 from spin–orbit coupling in second variation and −0.0027 from the dipolar fields between the atoms (without a sample's shape). Half the change in each element's spin–orbit energy is Al +0.0000, Ti +0.0028, Cl +0.0015. That splits what two elements cause together equally between them, and would add up to the first part if second order were exact.", "Orbital moments are means over a site's atoms, projected on orthogonalised (Löwdin) atomic orbitals, in second variation, and positive where parallel to the atom's spin.", "The dipolar part is summed over the spin density of the run without spin–orbit coupling. It leaves out each atom's field on itself, taking an atom to be all the points that lie nearest to it. With touching spheres as the atoms, it would be −0.0026 meV per magnetic atom, in place of −0.0027.", "In its projected form, r²SCAN sees the spin density only along the direction that is being tested, so a tilt of the spins away from that direction has no exchange field.", "The finest k-mesh has 144 points, with a smearing of 0.05 eV. The directions are compared by their free energies at that smearing. The PAW data and the cutoff, of 396 eV, are the defaults of the DFT code."]}, "run_times": {"this_property": ["r²SCAN single point (22 atoms, 18 k-points, spin-polarised): 29 s on 4 vCPUs (Intel Xeon).", "NumPy and SciPy, dipolar sum over the spin density: 25 s on 4 vCPUs (Intel Xeon).", "r²SCAN single point with force-theorem magnetic anisotropy, continued from the converged state, 2 runs (22 atoms, 18 k-points, spin-polarised): 52 s and 2.5 min (144-point k-mesh for the non-self-consistent bands) on 4 vCPUs (Intel Xeon).", "Together these used 17 vCPU-minutes."]}}